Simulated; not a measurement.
{"formula": "BaAu6Bi2", "space_group": "Immm", "property": "orbital make-up of the electronic states", "method": {"name": "r²SCAN+rVV10, with Löwdin's projections of the states", "program": "our DFT code", "known_error": "In our tests on 61 crystals, our DFT code and VASP agreed within 0.05 eV on a centre and 1 point on a share nine times in ten, but another choice of orbitals often changes a share by 10 to 60% of itself, and typically moves a centre by 0.1 eV, or by 0.3 for an early metal's d and 0.7 for a metal's p."}, "notes": ["Our DFT code projects the states on free atoms' orbitals, made orthogonal by Löwdin's method, and our own script averages over energy, so counts and shares are approximate.", "A shell's centre is the mean energy of the middle 80% of its filled states, over all its element's atoms, and its marks are the means around their 10% and 90% points. Its count includes its share of the bonds, so a formally empty shell has one too.", "Energies are from the Fermi level, and states are counted down to −12 eV, or −17 for Ba 5p, Bi 6s and Bi 6p. A shell may have gaps between its marks, so its centre is a mean and needn't be a level. Weight in a distant band can pull a mark far out, and the centre too.", "Densities of states are of both spins, and are converged to about 5%, except beside narrow peaks and in dips. Those at the Fermi level are averaged over about 0.1 eV, so beside a steep edge they take in its tail.", "The rest of the states lies in shells that aren't named, such as most elements' outer s, or in no orbital, as between the atoms. Most metals' empty p shells aren't projected on, so their neighbours' counts and shares take in part of that weight.", "The empty d shell of Ba is projected on for the shares, and not for the counts.", "The d shell of Ba is wide enough to take in part of the neighbours' states, so its weight at the Fermi level can be too high.", "These states are calculated without spin–orbit coupling, which would split Au 5d, Ba 5p and Bi 6p."], "values": {"filled_shells": {"Ba 5p": {"electrons_per_atom": 6.0, "centre_eV": -13.6, "lower_mark_eV": -13.8, "upper_mark_eV": -13.0}, "Au 5d": {"electrons_per_atom": 9.7, "centre_eV": -4.33, "lower_mark_eV": -5.8, "upper_mark_eV": -2.8}, "Bi 6s": {"electrons_per_atom": 1.9, "centre_eV": -11.03, "lower_mark_eV": -12.1, "upper_mark_eV": -3.9}, "Bi 6p": {"electrons_per_atom": 3.4, "centre_eV": -3.4, "lower_mark_eV": -6.5, "upper_mark_eV": -0.5}}, "states_at_the_fermi_level_per_eV_per_atom": 0.37, "mean_states_per_eV_per_atom_in_ranges_from_the_fermi_level": {"−1.5 to 0 eV": 0.34, "−0.3 to 0 eV": 0.34, "0 to 0.3 eV": 0.39, "0 to 1.5 eV": 0.36}, "shares_at_the_fermi_level_percent": {"Bi 6p": 42, "Au 5d": 13, "Ba 5d": 11, "Bi 6s": 1, "the rest": 33}, "states_at_the_fermi_level_per_eV_per_atom_of_its_element": {"Ba 5d": 0.37, "Au 5d": 0.075, "Bi 6s": 0.014, "Bi 6p": 0.7}}, "structure": {"cell": {"a": 4.306, "b": 7.399, "c": 13.87}, "sites": [["Ba", "2a", 0, 0, 0], ["Au", "4h", 0, 0.1859, 0.5], ["Au", "8l", 0, 0.302, 0.3163], ["Bi", "4j", 0.5, 0, 0.3592]], "relaxed_in": "r²SCAN+rVV10", "starting_structure": "a calculated one from the Alexandria database"}, "ground_state": {"method": "r²SCAN+rVV10", "program": "our DFT code", "energy_above_hull_meV_per_atom": 121, "magnetic_order": "none"}, "notes_on_the_results": {"notes": ["Within 1.5 eV of the Fermi level the density of states, per eV and atom and averaged over about 0.1 eV, is highest (0.39) at +0.15 eV. Within 1.5 eV of the Fermi level it is lowest (0.32) at −0.65 eV."]}, "run_times": {"this_property": ["Our DFT code, r²SCAN+rVV10 single point with density of states, 2 runs (9 atoms, 9×9×9 k-mesh, 16×16×16 k-mesh for the density of states): 99 s to 1.9 min each on 16 vCPUs (Intel Xeon).", "Of these, the runs added for the analysis of the shells (methods run: r²SCAN+rVV10) used 30 vCPU-minutes.", "Of these, the runs added for the analysis of the Fermi level (methods run: r²SCAN+rVV10) used 26 vCPU-minutes.", "A calculation may also rest on runs that weren't added for it."]}}